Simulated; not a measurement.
{"molecule": "YBr2(NH2)", "what": "How amidodibromoyttrium ionises, takes up an electron and breaks into ions, in the gas", "formula": "H2Br2NY", "ligands": {"NH2": "amido"}, "about": "Each species is calculated as one molecule in vacuum, in its lowest form found. Molecules are chosen to fill series, and some have never been made.", "series": ["The ions of MBr2(NH2), in the gas", "The ions of Y(NH2)X2, in the gas", "The ions of YBr₃₋ₙ(NH2)ₙ, in the gas", "Ions by the loss of Br from MBr2(NH2), in the gas", "Ions by the loss of X from Y(NH2)X2, in the gas", "Ions by the loss of NH2 from MBr2(NH2), in the gas", "Ions by the loss of NH2 from Y(NH2)X2, in the gas"], "method": {"program": "PySCF 2.15.1, with density fitting. Our own code converges most of its orbitals, by direct minimisation, moves the atoms, and does some of its sums in a faster order.", "structures": "Relaxed in ωB97X-D3(BJ) and def2-TZVP (def2-SVP on C and H past 12 atoms), with core potentials beyond Kr, and with diffuse s and p functions for an anion. Differences of its forces gave the harmonic vibrations. Hirshfeld's charges and spins rest on spherical, spin-restricted Hartree–Fock atoms in their ground configurations, with fractional fillings.", "search": "A neutral's shapes, conformers and spins were searched with the learned potential OrbMol-v2, and then with DFT. Each ion was relaxed in its likely spins, first in def2-SVP, from the neutral's structure, from forms that the potential proposed and, with up to 8 atoms, from stretched and bent ones. It's the lowest form that any start reached, even if its bonds changed. Other isomers weren't searched for, and may lie lower.", "energies": "Differences of single points on those structures, with all electrons and scalar relativity (X2C), in x2c-TZVPPall with diffuse s, p and d functions (on H, x2c-TZVPall with a diffuse s). Each electronic state is the lowest found in ωB97X-D3(BJ), and the other methods start from it. Open shells are unrestricted, and so is a singlet where that was found to lower it. The main method is ωB97M-V, whose VV10 term is added after convergence, and B2GP-PLYP is a double hybrid. Each species has the spin that is lowest in ωB97M-V, unless all three other functionals put another lower. PBE0, and r²SCAN more so, tend to spread a hole or an extra electron too widely, which makes such ions too stable. An anion counts only if it holds its electron, in ωB97M-V and at its own structure, since the energy of one that doesn't depends on the basis.", "CCSD(T)": "On BHandHLYP's determinant of the same state, in x2c-QZVPPall with diffuse s to f functions (on H, x2c-TZVPPall with diffuse s and p). The empty orbitals are cut to the natural ones with fillings over about 10⁻⁴, and MP2 adds the rest. The valence is correlated, with the outer core of groups 1 to 12 and the filled d shell of groups 13 and 14. It isn't extrapolated to a complete basis.", "shared_terms": "Every method's value includes the same spin–orbit shift, from two-component X2C with Boettger's screening, in a split-valence basis, with 30% exact and 70% non-collinear Slater exchange, whose spin part is scaled where a transition metal's spin would otherwise change. In tests that scaling itself lowered a state by up to 0.14 eV (2% of an ionisation energy), and which states had it isn't recorded. The shift can also miss much of a degenerate level's lowering, which matters most in small radicals of heavy metals. Adiabatic values and thresholds are for 0 K, with the same unscaled zero-point energies. Vertical ones have none. An affinity is positive where the anion lies below the neutral.", "neutrals_whose_search_was_refined_in_PBE0-D3(BJ)_in_dft": ["YBr2(NH2)", "YBr2", "NH2"]}, "checks_against_measurements": ["On 24 measured vertical ionisation energies of transition metals' compounds (d⁰ and d¹⁰ halides and oxides, metallocenes and two carbonyls), ωB97M-V is off by a mean of 0.22 eV (2.3%), which passes the limit of 5% that was set beforehand, as do its trends. It had no case like this one, so this counts as unchecked.", "On 23 measured adiabatic ionisation energies of transition metals' compounds (small oxides, carbonyls, Cp compounds and three monofluorides), ωB97M-V is off by a mean of 0.22 eV (2.9%), which passes the limit of 5% that was set beforehand, as do its trends. It had no case like this one, so this counts as unchecked.", "On 36 measured adiabatic electron affinities of transition metals' compounds (mostly oxides and carbonyls, with only two halides), ωB97M-V is off by a mean of 0.20 eV (9.8%), which passes the limit of 12% that was set beforehand, as do its trends. It had no case like this one, so this counts as unchecked.", "On 14 measured vertical detachment energies (two thirds of them of metal halides' closed-shell anions), ωB97M-V is off by a mean of 0.13 eV (2.7%), but that is too few to judge. It gave no value for 1 more. Its mean signed error is -2.0%, and its largest is 0.22 eV. Its differences between related molecules are 17% off, and 5 of the 5 that are clearly not zero have the right sign. The other methods' mean errors are PBE0-D3(BJ) 11.1% on 14, r²SCAN-D4 15.0% on 14, B2GP-PLYP-D3(BJ) 5.4% on 14, CCSD(T) 1.2% on 14.", "On 16 measured thresholds of dissociative ionisation (of halomethanes, three hydrides and three carbonyls), ωB97M-V is off by a mean of 0.25 eV (2.1%), which passes the limit of 3% that was set beforehand, as do its trends. It had no case like this one, so this counts as unchecked.", "Vertical affinities and the other thresholds have no check of their own."], "check_of_the_search": "120 of these molecules, of up to 25 atoms, were drawn at random and calculated again from other starts, with twice the search. Of 63 main-group ones, 59 kept their ionisation energies and adiabatic affinity within 0.05 eV (about 0.5% of an ionisation energy), and in 1 a value changed by over 0.2 eV or only one search found the ion. Of 57 with a transition metal, 54 kept their ionisation energies and adiabatic affinity within 0.05 eV (about 0.5% of an ionisation energy), and in none a value changed by over 0.2 eV or only one search found the ion.", "check_in_a_second_code": "Psi4 1.11 repeated ωB97M-V's single points for 56 small molecules drawn at random, from its own first guess and with no search for the electronic state. Of 99 adiabatic ionisation energies and affinities, 88 agree within 0.02 eV (about 0.2% of an ionisation energy, or 1% of an affinity), and 9 differ by over 0.1 eV. In 8 of those Psi4's total energies are the higher, as they would be if it stopped in a higher state. The median difference is 0.3 meV. ", "ionisation": {"vertical_ionisation_energy": {"eV": {"ωB97M-V": 9.89, "PBE0-D3(BJ)": 9.61, "r²SCAN-D4": 9.37, "B2GP-PLYP-D3(BJ)": 9.83, "CCSD(T)": 9.91}, "agreement": "They agree on its sign, and span 0.54 eV (5% of ωB97M-V's).", "of_which_eV": {"spin–orbit": -0.03}}, "adiabatic_ionisation_energy": {"eV": {"ωB97M-V": 9.1, "PBE0-D3(BJ)": 8.88, "r²SCAN-D4": 8.76, "B2GP-PLYP-D3(BJ)": 9.07, "CCSD(T)": 9.15}, "agreement": "They agree on its sign, and span 0.39 eV (4% of ωB97M-V's).", "of_which_eV": {"zero-point": -0.01, "spin–orbit": 0.0}}, "the_ion's_relaxation_from_the_neutral's_structure_in_ωB97M-V_eV": -0.81, "the_orbital_that_is_emptied_in_ωB97M-V": {"percent_on": {"N 2p": 88, "Y 4d": 9}, "rms_radius_Å": 1.2, "without_that_electron_it_is_a": "doublet"}}, "attachment": {"vertical_electron_affinity": {"eV": {"ωB97M-V": 0.86, "PBE0-D3(BJ)": 1.0, "r²SCAN-D4": 1.04, "B2GP-PLYP-D3(BJ)": 0.95, "CCSD(T)": 0.99}, "agreement": "They agree on its sign, and span 0.18 eV (21% of ωB97M-V's).", "of_which_eV": {"spin–orbit": 0.0}}, "adiabatic_electron_affinity": {"eV": {"ωB97M-V": 1.01, "PBE0-D3(BJ)": 1.12, "r²SCAN-D4": 1.15, "B2GP-PLYP-D3(BJ)": 1.1, "CCSD(T)": 1.17}, "agreement": "They agree on its sign, and span 0.16 eV (16% of ωB97M-V's).", "of_which_eV": {"zero-point": 0.04, "spin–orbit": 0.0}}, "anion's_vertical_detachment_energy": {"eV": {"ωB97M-V": 1.17, "PBE0-D3(BJ)": 1.28, "r²SCAN-D4": 1.28, "B2GP-PLYP-D3(BJ)": 1.25, "CCSD(T)": 1.31}, "agreement": "They agree on its sign, and span 0.14 eV (12% of ωB97M-V's).", "of_which_eV": {"spin–orbit": 0.0}}, "the_ion's_relaxation_from_the_neutral's_structure_in_ωB97M-V_eV": -0.11, "the_extra_electron's_orbital_in_the_relaxed_anion_in_ωB97M-V": {"percent_on": {"Y 5s": 45, "Y 4d": 29, "beyond the free atoms' filled and partly filled shells": 23}, "rms_radius_Å": 2.3, "without_that_electron_it_is_a": "singlet"}}, "breaking": {"a_threshold_is": "The least energy that an electron has to bring, for two parts at rest in their lowest forms. An ion can appear later than that, since no barrier or rate of breaking is calculated, and attachment happens only at the molecule's resonances, which aren't calculated either. A negative threshold means that the step gives out energy. To break a bond into neutrals or an ion pair, an electron usually has to excite the molecule first, which can take several eV more than the energy given. Only the breaks that are listed were calculated, and another, such as one within a ligand or the loss of H2 or HX, may need less.", "breaks": [{"parts": [{"species": "YBr(NH2)", "name": "amidobromoyttrium", "spins": {"YBr(NH2)": "doublet", "YBr(NH2)⁺": "singlet", "YBr(NH2)⁻": "singlet"}, "in_ωB97M-V_eV": {"adiabatic ionisation energy": 5.96, "adiabatic electron affinity": 1.16}}, {"species": "Br", "name": "bromine atom", "spins": {"Br": "doublet", "Br⁺": "triplet", "Br⁻": "singlet"}, "in_ωB97M-V_eV": {"adiabatic ionisation energy": 11.71, "adiabatic electron affinity": 3.23}}], "thresholds": [{"bond dissociation energy at 0 K": "YBr2(NH2) → YBr(NH2) + Br", "eV": {"ωB97M-V": 4.75, "PBE0-D3(BJ)": 4.7, "r²SCAN-D4": 4.81, "B2GP-PLYP-D3(BJ)": 4.73, "CCSD(T)": 4.75}, "agreement": "They agree on its sign, and span 0.11 eV (2% of ωB97M-V's).", "of_which_eV": {"zero-point": -0.03, "spin–orbit": -0.15}}, {"dissociative ionisation": "e⁻ + YBr2(NH2) → YBr(NH2)⁺ + Br + 2 e⁻", "eV": {"ωB97M-V": 10.7, "PBE0-D3(BJ)": 10.68, "r²SCAN-D4": 10.72, "B2GP-PLYP-D3(BJ)": 10.76, "CCSD(T)": 10.81}, "agreement": "They agree on its sign, and span 0.13 eV (1% of ωB97M-V's).", "of_which_eV": {"zero-point": -0.01, "spin–orbit": -0.15}, "dissociation_energy_of_YBr2(NH2)⁺_into_these_in_ωB97M-V_eV": 1.61}, {"dissociative ionisation": "e⁻ + YBr2(NH2) → YBr(NH2) + Br⁺ + 2 e⁻", "eV": {"ωB97M-V": 16.46, "PBE0-D3(BJ)": 16.45, "r²SCAN-D4": 16.62, "B2GP-PLYP-D3(BJ)": 16.4, "CCSD(T)": 16.42}, "agreement": "They agree on its sign, and span 0.22 eV (1% of ωB97M-V's).", "of_which_eV": {"zero-point": -0.03, "spin–orbit": -0.2}, "dissociation_energy_of_YBr2(NH2)⁺_into_these_in_ωB97M-V_eV": 7.36}, {"dissociative attachment": "e⁻ + YBr2(NH2) → YBr(NH2)⁻ + Br", "eV": {"ωB97M-V": 3.58, "PBE0-D3(BJ)": 3.68, "r²SCAN-D4": 3.9, "B2GP-PLYP-D3(BJ)": 3.6, "CCSD(T)": 3.43}, "agreement": "They agree on its sign, and span 0.47 eV (13% of ωB97M-V's).", "of_which_eV": {"zero-point": -0.06, "spin–orbit": -0.15}, "dissociation_energy_of_YBr2(NH2)⁻_into_these_in_ωB97M-V_eV": 4.6}, {"dissociative attachment": "e⁻ + YBr2(NH2) → YBr(NH2) + Br⁻", "eV": {"ωB97M-V": 1.52, "PBE0-D3(BJ)": 1.44, "r²SCAN-D4": 1.48, "B2GP-PLYP-D3(BJ)": 1.5, "CCSD(T)": 1.49}, "agreement": "They agree on its sign, and span 0.08 eV (5% of ωB97M-V's).", "of_which_eV": {"zero-point": -0.03, "spin–orbit": 0.0}, "dissociation_energy_of_YBr2(NH2)⁻_into_these_in_ωB97M-V_eV": 2.53}, {"ion pair": "e⁻ + YBr2(NH2) → YBr(NH2)⁺ + Br⁻ + e⁻", "eV": {"ωB97M-V": 7.47, "PBE0-D3(BJ)": 7.42, "r²SCAN-D4": 7.4, "B2GP-PLYP-D3(BJ)": 7.52, "CCSD(T)": 7.55}, "agreement": "They agree on its sign, and span 0.15 eV (2% of ωB97M-V's).", "of_which_eV": {"zero-point": -0.01, "spin–orbit": 0.0}}]}, {"parts": [{"species": "YBr2", "name": "yttrium dibromide", "spins": {"YBr2": "doublet", "YBr2⁺": "singlet", "YBr2⁻": "singlet"}, "in_ωB97M-V_eV": {"adiabatic ionisation energy": 6.54, "adiabatic electron affinity": 1.7}}, {"species": "NH2", "name": "amino radical", "spins": {"NH2": "doublet", "NH2⁺": "triplet", "NH2⁻": "singlet"}, "in_ωB97M-V_eV": {"adiabatic ionisation energy": 11.11, "adiabatic electron affinity": 0.67}}], "thresholds": [{"bond dissociation energy at 0 K": "YBr2(NH2) → YBr2 + NH2", "eV": {"ωB97M-V": 4.4, "PBE0-D3(BJ)": 4.24, "r²SCAN-D4": 4.22, "B2GP-PLYP-D3(BJ)": 4.25, "CCSD(T)": 4.38}, "agreement": "They agree on its sign, and span 0.18 eV (4% of ωB97M-V's).", "of_which_eV": {"zero-point": -0.15, "spin–orbit": 0.0}}, {"dissociative ionisation": "e⁻ + YBr2(NH2) → YBr2⁺ + NH2 + 2 e⁻", "eV": {"ωB97M-V": 10.94, "PBE0-D3(BJ)": 10.76, "r²SCAN-D4": 10.69, "B2GP-PLYP-D3(BJ)": 10.82, "CCSD(T)": 10.99}, "agreement": "They agree on its sign, and span 0.30 eV (3% of ωB97M-V's).", "of_which_eV": {"zero-point": -0.14, "spin–orbit": 0.0}, "dissociation_energy_of_YBr2(NH2)⁺_into_these_in_ωB97M-V_eV": 1.84}, {"dissociative ionisation": "e⁻ + YBr2(NH2) → YBr2 + NH2⁺ + 2 e⁻", "eV": {"ωB97M-V": 15.51, "PBE0-D3(BJ)": 15.33, "r²SCAN-D4": 15.3, "B2GP-PLYP-D3(BJ)": 15.33, "CCSD(T)": 15.5}, "agreement": "They agree on its sign, and span 0.21 eV (1% of ωB97M-V's).", "of_which_eV": {"zero-point": -0.21, "spin–orbit": 0.0}, "dissociation_energy_of_YBr2(NH2)⁺_into_these_in_ωB97M-V_eV": 6.41}, {"dissociative attachment": "e⁻ + YBr2(NH2) → YBr2⁻ + NH2", "eV": {"ωB97M-V": 2.7, "PBE0-D3(BJ)": 2.77, "r²SCAN-D4": 2.93, "B2GP-PLYP-D3(BJ)": 2.63, "CCSD(T)": 2.62}, "agreement": "They agree on its sign, and span 0.31 eV (11% of ωB97M-V's).", "of_which_eV": {"zero-point": -0.15, "spin–orbit": 0.0}, "dissociation_energy_of_YBr2(NH2)⁻_into_these_in_ωB97M-V_eV": 3.71}, {"dissociative attachment": "e⁻ + YBr2(NH2) → YBr2 + NH2⁻", "eV": {"ωB97M-V": 3.73, "PBE0-D3(BJ)": 3.7, "r²SCAN-D4": 3.69, "B2GP-PLYP-D3(BJ)": 3.6, "CCSD(T)": 3.65}, "agreement": "They agree on its sign, and span 0.13 eV (3% of ωB97M-V's).", "of_which_eV": {"zero-point": -0.16, "spin–orbit": 0.0}, "dissociation_energy_of_YBr2(NH2)⁻_into_these_in_ωB97M-V_eV": 4.75}, {"ion pair": "e⁻ + YBr2(NH2) → YBr2⁺ + NH2⁻ + e⁻", "eV": {"ωB97M-V": 10.27, "PBE0-D3(BJ)": 10.22, "r²SCAN-D4": 10.16, "B2GP-PLYP-D3(BJ)": 10.17, "CCSD(T)": 10.26}, "agreement": "They agree on its sign, and span 0.11 eV (1% of ωB97M-V's).", "of_which_eV": {"zero-point": -0.15, "spin–orbit": 0.0}}]}], "notes": ["In ωB97M-V the lowest dissociative ionisation here is e⁻ + YBr2(NH2) → YBr(NH2)⁺ + Br + 2 e⁻, at 10.70 eV. Another is lower in r²SCAN-D4.", "In ωB97M-V the lowest dissociative attachment here is e⁻ + YBr2(NH2) → YBr(NH2) + Br⁻, at 1.52 eV. It's the lowest in the other methods too."]}, "structures": [{"species": "YBr2(NH2)", "spin": "singlet", "in_ωB97X-D3(BJ)": {"parts": [{"part": "Y", "count": 1, "Hirshfeld_charge_e": 0.82}, {"part": "Br", "count": 2, "distances_Å": {"Y–Br": 2.605}, "Hirshfeld_charge_e": -0.29}, {"part": "NH2", "count": 1, "distances_Å": {"Y–N": 2.101}, "Hirshfeld_charge_e": -0.23}], "angles_degrees": {"Br–Y–Br": [128], "Br–Y–N": [116]}, "zero_point_energy_eV": 0.705, "harmonic_wavenumbers_cm⁻¹": "49 53 95 230 294 329 426 560 603 1555 3546 3628", "atoms_Å": "Y 0.000 0.000 0.000; Br -0.719 1.322 -2.126; Br 2.304 -1.112 0.488; N -1.455 -0.192 1.504; H -2.398 0.177 1.479; H -1.344 -0.671 2.390"}}, {"species": "YBr2(NH2)⁺", "spin": "doublet", "⟨S²⟩_in_ωB97M-V": 0.76, "starts_relaxed": {"by the learned potential": 22, "by DFT": 8}, "in_ωB97X-D3(BJ)": {"parts": [{"part": "Y", "count": 1, "Hirshfeld_charge_e": 1.02, "Hirshfeld_spin": 0.01}, {"part": "Br", "count": 1, "distances_Å": {"Y–Br": 2.505}, "Hirshfeld_charge_e": -0.15, "Hirshfeld_spin": 0.0}, {"part": "Br", "count": 1, "distances_Å": {"Y–Br": 2.538}, "Hirshfeld_charge_e": -0.11, "Hirshfeld_spin": 0.17}, {"part": "NH2", "count": 1, "distances_Å": {"Y–N": 2.312}, "Hirshfeld_charge_e": 0.23, "Hirshfeld_spin": 0.82}], "angles_degrees": {"Br–Y–Br": [115], "Br–Y–N": [76, 104]}, "zero_point_energy_eV": 0.695, "harmonic_wavenumbers_cm⁻¹": "52 57 72 273 286 314 390 508 685 1558 3462 3547", "atoms_Å": "Y 0.000 0.000 0.000; Br -1.149 0.282 -2.208; Br 0.957 -2.309 0.441; N -1.592 -1.021 1.330; H -2.312 -1.612 0.906; H -1.558 -1.248 2.325"}}, {"species": "YBr2(NH2)⁻", "spin": "doublet", "⟨S²⟩_in_ωB97M-V": 0.75, "starts_relaxed": {"by the learned potential": 22, "by DFT": 7}, "in_ωB97X-D3(BJ)": {"parts": [{"part": "Y", "count": 1, "Hirshfeld_charge_e": 0.14, "Hirshfeld_spin": 0.93}, {"part": "Br", "count": 2, "distances_Å": {"Y–Br": 2.678}, "Hirshfeld_charge_e": -0.4, "Hirshfeld_spin": 0.03}, {"part": "NH2", "count": 1, "distances_Å": {"Y–N": 2.149}, "Hirshfeld_charge_e": -0.33, "Hirshfeld_spin": 0.02}], "angles_degrees": {"Br–Y–Br": [119], "Br–Y–N": [109]}, "zero_point_energy_eV": 0.669, "harmonic_wavenumbers_cm⁻¹": "45 68 71 154 202 242 374 386 531 1545 3545 3632", "atoms_Å": "Y 0.000 0.000 0.000; Br -0.138 2.102 -1.654; Br 2.380 -0.710 1.003; N -1.392 0.281 1.613; H -2.222 0.861 1.604; H -1.329 -0.145 2.530"}}], "run_times": ["ωB97X-D3(BJ) relaxations of a neutral species, with its vibrations, and its single points in four functionals and with spin–orbit coupling, and its ions at that structure, its Hartree–Fock orbitals and its dipole in small fields, in PySCF, 5 runs (1 to 6 atoms): 18 to 904 s each on 4 vCPUs (AMD EPYC).", "CCSD(T) in a quadruple-zeta basis, in PySCF, 12 runs (3 to 6 atoms): 41 to 1,018 s each on 8 vCPUs (AMD EPYC, Intel Xeon).", "search over the ions' shapes, conformers and spins, with the learned potential OrbMol-v2, 4 runs (3 to 6 atoms): 14 to 35 s each on 4 vCPUs (AMD EPYC, Intel Xeon).", "ωB97X-D3(BJ) relaxations of a cation, with its vibrations, and its single points in four functionals and with spin–orbit coupling, in PySCF, 5 runs (1 to 6 atoms): 17 to 1,815 s each on 4 vCPUs (AMD EPYC).", "ωB97X-D3(BJ) relaxations of an anion, with its vibrations, and its single points in four functionals and with spin–orbit coupling, in PySCF, 5 runs (1 to 6 atoms): 22 to 1,180 s each on 4 vCPUs (AMD EPYC).", "search over shapes, conformers and spins, with the learned potential OrbMol-v2 (5 atoms): 18 s on 4 vCPUs (AMD EPYC).", "CCSD(T) in a quadruple-zeta basis, in PySCF, 6 runs (1 to 3 atoms): 9 to 16 s each on 4 vCPUs (AMD EPYC)."]}